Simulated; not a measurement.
{"formula": "Fe0.25Mn0.75B4", "space_group": "Pnnm", "property": "random alloy", "of": {"alloy": "Fe1-xMnxB4", "x": 0.75}, "method": {"name": "r²SCAN on a special quasirandom cell of 80 atoms, at 0 K and without the entropy of mixing", "program": "The DFT code, and icet 4.0 for the arrangement", "known_error": "We have no test on such alloys, and in our tests on eight alloys of two metals, the mixing energy missed the measured or fitted one by 17 meV per atom on average, and by 48 in Cu–Au."}, "notes": ["In our tests two codes' mixing energies differed by up to 1.3 meV per atom, which here would be 0.03 eV in the interaction parameter.", "In our tests on metals, r²SCAN made strong magnets' moments 14% too large on average, and gave moments to many that have no magnetic order, which can also shift a mixing energy.", "The cell holds only 4 Fe atoms, so it is a rough stand-in for a random alloy.", "The distances are means over each shared site's 12 nearest atoms.", "r²SCAN puts the magnetic metals Cr, Fe and Co too low in energy beside many of their compounds, so one that has been made can seem unstable, most of all where that element is among its competing phases. In our tests, the formation energies of CoSb, Co₂P, Zr₂Co, HfCo₂, FeGe, FeSi and Cr₃Si lay about 0.1 to 0.2 eV per atom above measured ones, but those of Pt's alloys with Cr or Fe (CrPt₃, FePt, FePt₃ and Fe₃Pt) lay about as far below."], "values": {"mixing_energy_meV_per_atom": 2.4, "interaction_parameter_eV_per_shared_site": 0.063, "formation_energy_eV_per_atom": -0.197, "net_spin_moment_μB_per_atom": 0.0, "mean_sizes_of_spin_moments_in_atomic_spheres_μB": {"Fe": 0.12, "Mn": 0.68}, "density_g_per_cm3": 4.55, "volume_Å3_per_atom": 7.18, "volume_above_vegards_law_percent": 0.0, "mean_nearest_neighbour_distances_Å": {"Fe–B": 2.14, "Mn–B": 2.14}}, "structure": {"cell": {"a": 4.573, "b": 5.307, "c": 2.959}, "sites": [[{"Fe": 0.25, "Mn": 0.75}, "2a", 0, 0, 0], ["B", "4g", 0.1662, 0.3693, 0], ["B", "4g", 0.2379, 0.6844, 0]], "relaxed_in": "r²SCAN", "starting_structure": "one between the relaxed FeB4 and MnB4, both begun in the structure of FeB4, which is a measured one from the Crystallography Open Database"}, "ground_state": {"method": "r²SCAN", "program": "dft", "energy_above_hull_meV_per_atom": 6}, "notes_on_the_results": {"notes": ["Among measured and predicted phases the hull is of MnB4 (Pnnm), B and FeB (Cmcm), and lies 4 meV per atom below the end members in this structure, from which the mixing energy is taken.", "The mixing energy takes the end members on the cell's own k-points, and would be 2.3 meV per atom with them on their usual meshes. In our tests on small cells of metals, the k-points left errors of up to 4 meV per atom in the mixing energy.", "The cell's spins were started in the ferromagnetic order that was found for FeB4. Another cell, which was started in MnB4's order, gave a mixing energy of 2.4 meV per atom, at x = 0.75. No other start was tried, so a lower state may exist, and a real alloy's spins may be disordered. The mixing energy is taken from each end member's own lowest state, which for MnB4 is antiferromagnetic.", "FeB4 has no spin on some or all of the sites of Mn, whose spins were started in both directions, which needn't be their own order.", "Of its spins, 6 of the 12 on Mn ended against the net moment, and none had turned over.", "The structure is the supercell's average, in FeB4's symmetry, and the atoms lie up to 0.05 Å from its sites. A learned potential took the relaxation's first steps, and DFT finished it.", "The formation energy is relative to ferromagnetic bcc Fe, antiferromagnetic δ-Mn (lower in r²SCAN than its usual form) and α-rhombohedral B."]}, "run_times": {"this_property": ["r²SCAN single point, 16 runs: from 6 s (10 atoms, 144 k-points, spin-polarised) to 38 s (20 atoms, 336 k-points, spin-polarised, light settings) on 4 vCPUs, summing to 4.3 min.", "r²SCAN single point (20 atoms, 360 k-points, spin-polarised, light settings): 3 s on one H100 GPU.", "r²SCAN single point, 5 runs (spin-polarised, light settings): from 4 s (10 atoms, 686 k-points) to 13 s (20 atoms, 324 k-points) on 16 vCPUs (AMD EPYC), summing to 47 s.", "r²SCAN relaxation (10 atoms, 540 k-points, spin-polarised, 7 steps): 8 s on 16 vCPUs (AMD EPYC).", "r²SCAN relaxation (10 atoms, 1,232 k-points, 7 steps): 16 s on 4 vCPUs (Intel Xeon 6975P-C).", "r²SCAN single point, 2 runs (10 atoms, spin-polarised, light settings): 1.7 min (648 k-points) and 2.9 min (540 k-points) on 4 vCPUs (Intel Xeon 6975P-C).", "r²SCAN single point with band energies (10 atoms, 1,232 k-points, bands at 490 k-points, spin-polarised): 9 s on 16 vCPUs (AMD EPYC).", "The learned potential PET-OMat, first guess at the structure, which DFT may not use (10 atoms): 9 s on 4 vCPUs (AMD EPYC).", "r²SCAN single point, 12 runs (10 atoms): from 7 s (588 k-points, light settings) to 16 s (768 k-points, spin-polarised, light settings) on 4 vCPUs (Intel Xeon), summing to 2.5 min.", "r²SCAN single point, 21 runs (spin-polarised): from 5 s (20 atoms, 324 k-points, light settings) to 8.1 min (80 atoms, 192 k-points) on 16 vCPUs, summing to 18 min.", "r²SCAN relaxation, 5 runs (spin-polarised): from 6 s (10 atoms, 540 k-points, 6 steps) to 4.8 min (80 atoms, 4×4×4 k-mesh, 6 steps) on 16 vCPUs, summing to 9.1 min.", "r²SCAN single point with band energies (10 atoms, 1,232 k-points, bands at 756 k-points, spin-polarised): 38 s on 16 vCPUs (Intel Xeon).", "The learned potential PET-OMat, relaxations of the shaken end members, with the choice of their supercell (80 atoms): 26 s on 4 vCPUs (AMD EPYC).", "icet and the learned potential PET-OMat, search for a special quasirandom structure, and its relaxation to start DFT from (80 atoms): 37 s on 4 vCPUs (AMD EPYC).", "Together these used 8.5 vCPU-hours and 3 s of an H100.", "Its runs, timed or not, include those on its pure end members."]}}